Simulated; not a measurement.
{"formula": "InGaSeS", "space_group": "P3m1", "property": "one free layer's structure and bands, and the energy to peel it off the crystal", "method": {"name": "r²SCAN+rVV10, with HSE06 for the gap that is marked so", "program": "dft", "known_error": "In our tests its exfoliation energies lay within the wide scatter of measurements for three crystals and 35% under the one measurement for a fourth, the gaps of 11 monolayers were on average a fifth narrower than tunnelling spectra give on a substrate (which itself narrows them), and the ionisation energies of three dichalcogenides were within 0.15 eV of the usual values on a substrate, so that with the narrow gaps their affinities came out 0.4 to 0.6 eV too large, while wide-gap BN's ionisation energy was 1.5 eV too small. Those tests were all without HSE06."}, "notes": ["The layer is polar, so its ionisation energies and affinities are for its lower face and then its upper one, by the heights in its structure.", "The layer's values leave out spin–orbit coupling.", "The shortest contact between the crystal's layers is Se–S.", "The layer was relaxed with about 14 Å of vacuum between its images, keeping its symmetry, and wasn't tested for distortions or unstable vibrations. Its cell is converged to about 0.3% by its stress, with any steps made between relaxations in fixed cells.", "The space group and the ground state are the bulk crystal's, as are the sizes of the errors in the later notes, though their warnings about the method hold for the layer too."], "caution": "Some of these results are doubtful; see the notes after them.", "values": {"exfoliation_energy_meV_per_Å2": 15.1, "exfoliation_energy_meV_per_atom": 47, "exfoliation_energy_from_a_better_stacking_meV_per_Å2": 15.6, "layer_band_gap_eV": 1.78, "layer_gap_is_direct": true, "layer_valence_top_at": "Γ", "layer_conduction_bottom_at": "Γ", "layer_band_gap_hse06_eV": 2.23, "layer_ionisation_energy_eV": [6.2, 6.12], "layer_electron_affinity_eV": [4.42, 4.34], "layer_step_in_vacuum_level_eV": 0.08, "layer_magnetic_order": "none", "layer_thickness_between_outermost_nuclei_Å": 4.99, "layer_strain_when_freed_percent": -0.2, "layer_spacing_in_the_crystal_Å": 8.11, "shortest_contact_between_layers_Å": 3.83}, "structure": {"free_layer": {"layer_group_in_its_standard_setting": "p3m1", "cell": {"a": 3.789, "b": 3.789, "gamma": 120.0}, "columns": ["element", "x", "y", "height_Å"], "atoms": [["In", 0.0, 0.0, -1.102], ["Ga", 0.0, 0.0, 1.509], ["Se", 0.6667, 0.3333, -2.494], ["S", 0.3333, 0.6667, 2.494]], "relaxed_in": "r²SCAN+rVV10"}, "bulk_crystal": {"cell": {"a": 3.798, "c": 8.113}, "sites": [["In", "1a", 0, 0, 0], ["Ga", "1a", 0, 0, 0.322], ["Se", "1b", "1/3", "2/3", 0.8289], ["S", "1c", "2/3", "1/3", 0.4424]], "relaxed_in": "r²SCAN+rVV10", "starting_structure": "a calculated one from the Alexandria database"}}, "ground_state": {"method": "r²SCAN+rVV10", "program": "dft", "energy_above_hull_meV_per_atom": 78, "magnetic_order": "none"}, "notes_on_the_results": {"notes": ["By an estimate from runs of rigid layers, the crystal would gain 0.5 meV/Å² by sliding its layers to another stacking.", "Where the edges lie is less sure than the gap, since other valleys may come close.", "In HSE06, by the DFT code, at the same positions and without spin–orbit coupling or a dipole correction, the layer's gap is 2.23 eV, direct or nearly so. The crystal's gap in HSE06 is 1.40 eV.", "The remaining notes are on the crystal's structure and ground state.", "At its size, the gap in r²SCAN+rVV10 is typically 20 to 40% too narrow, by our tests, and can be under half the real one."]}, "run_times": {"this_property": ["r²SCAN+rVV10 single point, 6 runs (4 atoms): from 7 s to 18 s (both of those: 320 k-points) on 4 vCPUs (AMD EPYC), summing to 58 s.", "r²SCAN+rVV10 relaxation in a fixed cell, 3 runs (4 atoms, 64 k-points, cell with vacuum): from 11 s (4 steps) to 12 s (6 steps) on 4 vCPUs (AMD EPYC), summing to 34 s.", "r²SCAN+rVV10 single point with band energies, 2 runs (4 atoms, 36 k-points, cell with vacuum): 6 s (bands at 3 k-points) and 13 s (bands at 38 k-points) on 4 vCPUs (AMD EPYC).", "HSE06 single point with band energies (4 atoms, 36 k-points, bands at 1 k-point, cell with vacuum): 11 s on 16 vCPUs (AMD EPYC).", "HSE06 single point (4 atoms, 196 k-points): 11 s on 16 vCPUs (AMD EPYC).", "Together these used 13 vCPU-minutes."]}}